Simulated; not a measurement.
{"material": "amorphous Zn₇₄In₁₃W₁₃ oxide", "family": "amorphous oxide semiconductors", "design": {"base": "Zn", "second": "W", "second_percent": 13, "third": "In", "third_percent": 13, "fourth": null, "fourth_percent": 0}, "nominal_atomic_percent": {"In": 5.59, "O": 56.99, "W": 5.59, "Zn": 31.83}, "method": "One cell of this glass, which learned potentials quenched from the melt and DFT then relaxed. One cell's values scatter about the glass's. Springs kept the hot anions from pairing. So fast a quench leaves more disorder than a real glass has, and the composition may really crystallise or unmix. VASP then calculated the cells in r²SCAN+rVV10 at one k-point, without spin. A cell counts as relaxed if no force is over 0.15 eV/Å. A learned potential proposes how the ions follow a strain or a field, and directions in which it slides are pinned. That can leave one cell's modulus a fifth too high. The moduli are Voigt's averages, an upper bound. Neighbours are counted within 1.32 times the cation's usual distance to its three nearest anions, and their means are over the cations. The mean bond length averages each kind of bond's median. The formation energy is from the elements' crystals and molecules, whose runs had their own cutoff and k-meshes, with no correction. The electrons' responses are plain r²SCAN's. ε∞ is from our DFT code, by perturbation theory on a 3×3×3 mesh, with the cells as VASP had relaxed them. The ions' part of κ is VASP's, with Born charges from a finite field at one k-point. The spectrum is VASP's, of independent electrons on a 3×3×3 mesh, with the empty bands raised by HSE06's shift. Tauc's line is fitted where α is 30,000 to 200,000 per cm, and no gap is given where it ends well below the cells' lowest transitions. The index is at 633 nm, from our DFT code's ε∞, with that spectrum's dispersion.", "check_against_measurements": {"summary": "Against measurements on dense films and bulk glasses of oxides and oxynitrides, this method's mean error, and its root-mean-square error in a change, were: density 1% low and 5% (45 cases); Young's modulus 18% low and 21% (29 cases); index 1% high and 3% (34 cases); dielectric constant κ 3% low and 37% (76 cases); Tauc gap 13% low and 23% (31 cases, and 1 with no value). Over amorphous materials of all sorts, they were 1% high and 2% for 50 bond lengths, and 1% high and 13% for 53 coordination numbers. No formation energy or thermal conductivity was compared. Those cases had ε∞ from VASP's finite field at one k-point, so the index and κ with our DFT code's ε∞ haven't been compared with measurements.", "properties": {"density": {"bar": "met", "least_change_taken_as_resolved": "12%"}, "Young's modulus": {"bar": "missed, with an error in a change of 21% (23% among films), against a bar of 11% and 64% for predicting no change", "least_change_taken_as_resolved": "26%"}, "refractive index": {"bar": "missed, with an error in a change of 4.1% among films, against a bar of 3.5% and 19% for predicting no change", "least_change_taken_as_resolved": "7%"}, "dielectric constant κ": {"bar": "missed, with an error in a change of 37% (45% among films), against a bar of 15% and 90% for predicting no change", "least_change_taken_as_resolved": "57%"}, "mean bond length": {"bar": "missed, with an error in a change of 2.7% among films, against a bar of 2% and 22% for predicting no change", "least_change_taken_as_resolved": "4%"}, "mean coordination number": {"bar": "missed, with an error in a change of 13% (15% among films), against a bar of 10% and 69% for predicting no change", "least_change_taken_as_resolved": "17%"}}}, "atoms_in_the_cell": {"In": 6, "O": 59, "W": 6, "Zn": 32}, "density_g_per_cm3": 6.044, "mean_coordination": 4.477, "mean_bond_length_angstrom": 1.99, "formation_energy_ev_per_atom": -1.74, "static_dielectric_constant": 12.586, "refractive_index": 2.079, "electronic_dielectric_constant": 4.106, "hse06_gap_between_levels_at_gamma_ev": 3.098, "failures": ["It gave no elastic constants. They came out unstable, which this method's noise can cause."], "structure_from_the_learned_potential": {"cubic_cell_side_angstrom": 11.076, "positions_angstrom": {"In": [[8.457, 5.986, 0.085], [1.086, 7.943, 7.821], [8.433, 3.746, 2.323], [2.954, 4.596, 3.215], [6.189, 9.87, 4.015], [6.08, 9.447, 7.18]], "O": [[4.811, 7.817, 7.997], [0.565, 6.06, 6.882], [6.998, 7.428, 10.14], [6.515, 1.699, 8.862], [10.76, 3.796, 8.451], [0.226, 0.975, 7.89], [9.322, 7.711, 1.127], [9.63, 6.637, 9.57], [4.94, 11.002, 2.731], [1.19, 8.527, 0.833], [7.502, 10.12, 8.687], [7.412, 7.683, 7.518], [4.495, 2.557, 7.346], [0.933, 4.432, 3.567], [4.385, 6.423, 10.415], [9.442, 1.965, 2.069], [6.517, 2.813, 2.406], [8.18, 6.85, 4.073], [2.476, 8.246, 6.167], [4.612, 9.35, 5.39], [2.882, 5.914, 4.988], [9.02, 1.388, 9.938], [6.295, 8.493, 2.367], [2.185, 5.506, 1.347], [8.532, 10.16, 0.088], [6.305, 3.361, 5.664], [9.187, 3.994, 4.253], [7.734, 10.828, 2.951], [6.468, 0.582, 6.047], [1.866, 0.57, 2.274], [10.483, 1.359, 4.934], [8.07, 2.728, 7.246], [4.915, 5.044, 2.927], [7.389, 9.056, 5.498], [8.694, 5.717, 6.577], [3.689, 2.687, 4.032], [9.871, 5.106, 1.565], [6.028, 5.128, 8.537], [4.853, 3.49, 10.788], [1.275, 2.879, 6.061], [0.386, 10.162, 5.881], [0.738, 2.87, 0.371], [2.694, 1.442, 9.829], [10.296, 9.94, 2.94], [0.358, 7.26, 3.621], [2.447, 4.231, 8.985], [2.126, 9.699, 8.597], [8.213, 4.035, 10.341], [2.493, 0.594, 5.865], [4.699, 10.796, 7.87], [0.348, 0.113, 11.058], [3.3, 7.995, 3.244], [6.299, 0.549, 0.119], [4.005, 9.618, 10.91], [1.569, 7.054, 9.685], [5.424, 6.929, 4.885], [10.542, 8.958, 8.895], [9.932, 8.056, 5.952], [7.138, 5.414, 1.619]], "W": [[7.668, 0.181, 10.097], [5.625, 6.733, 9.178], [8.319, 7.393, 5.824], [0.666, 0.816, 6.183], [3.763, 7.596, 4.915], [6.293, 2.022, 7.036]], "Zn": [[6.301, 6.621, 2.949], [2.571, 8.531, 10.423], [10.287, 1.577, 0.461], [0.533, 4.366, 1.523], [1.345, 4.336, 7.389], [0.677, 10.197, 1.671], [3.862, 2.898, 9.262], [2.008, 1.253, 0.525], [0.469, 10.584, 9.279], [3.755, 10.914, 9.513], [9.47, 0.572, 3.365], [5.543, 3.421, 3.948], [10.908, 3.23, 4.513], [2.583, 5.544, 10.433], [10.045, 5.573, 8.065], [9.779, 6.684, 2.726], [6.482, 3.564, 9.856], [4.987, 9.431, 1.353], [5.543, 4.285, 1.237], [1.715, 7.263, 2.142], [3.221, 2.485, 5.91], [10.959, 8.973, 4.429], [3.199, 10.064, 6.866], [1.049, 2.926, 9.573], [10.861, 7.832, 10.678], [8.492, 9.273, 1.899], [6.515, 0.971, 2.024], [9.072, 3.06, 8.893], [3.403, 0.925, 3.215], [0.848, 5.983, 4.976], [8.686, 8.309, 8.92], [8.178, 4.018, 5.799]]}}, "structure_relaxed_by_dft": {"cubic_cell_side_angstrom": 10.988, "positions_angstrom": {"In": [[8.389, 6.046, 0.066], [1.082, 7.907, 7.702], [8.249, 3.731, 2.007], [2.898, 4.488, 3.214], [6.16, 9.932, 4.064], [6.057, 9.341, 7.111]], "O": [[4.735, 7.759, 7.94], [0.558, 6.01, 6.818], [6.922, 7.462, 10.08], [6.491, 1.644, 8.882], [10.615, 3.738, 8.363], [0.362, 1.067, 7.887], [9.313, 7.708, 1.09], [9.538, 6.612, 9.439], [4.767, 10.887, 2.779], [1.252, 8.475, 0.823], [7.508, 10.038, 8.591], [7.334, 7.577, 7.458], [4.464, 2.532, 7.39], [0.865, 4.355, 3.559], [4.357, 6.331, 10.368], [9.617, 2.094, 2.228], [6.386, 2.835, 2.217], [8.172, 6.84, 3.995], [2.424, 8.187, 6.039], [4.593, 9.26, 5.401], [2.872, 5.828, 4.97], [8.917, 1.401, 10.002], [6.348, 8.509, 2.408], [2.204, 5.443, 1.348], [8.455, 10.077, 0.152], [6.169, 3.146, 5.628], [8.783, 3.999, 4.033], [7.598, 10.925, 2.915], [6.493, 0.476, 5.908], [1.737, 0.558, 2.351], [10.35, 1.493, 4.971], [7.944, 2.65, 7.238], [4.852, 5.059, 2.952], [7.396, 8.977, 5.443], [8.6, 5.602, 6.466], [3.689, 2.662, 3.964], [9.795, 5.107, 1.523], [6.077, 5.085, 8.544], [4.791, 3.417, 10.741], [1.446, 2.829, 6.132], [0.425, 10.217, 5.858], [0.774, 2.839, 0.297], [2.695, 1.321, 9.811], [10.12, 9.826, 2.993], [0.419, 7.236, 3.61], [2.387, 4.125, 8.942], [2.213, 9.634, 8.462], [8.151, 3.954, 10.486], [2.543, 0.603, 5.584], [4.796, 10.877, 7.743], [0.339, 0.073, 0.004], [3.391, 7.901, 3.191], [6.131, 0.392, 0.11], [4.111, 9.416, 10.747], [1.551, 6.987, 9.567], [5.454, 6.859, 4.942], [10.515, 8.931, 8.799], [9.905, 7.96, 5.959], [6.996, 5.497, 1.523]], "W": [[7.576, 0.155, 10.05], [5.59, 6.697, 9.125], [8.277, 7.307, 5.763], [0.715, 0.998, 6.12], [3.765, 7.483, 4.888], [6.191, 1.842, 7.022]], "Zn": [[6.282, 6.619, 2.979], [2.613, 8.416, 10.308], [10.248, 1.556, 0.526], [0.531, 4.376, 1.374], [1.346, 4.343, 7.359], [0.592, 10.07, 1.707], [3.796, 2.824, 9.251], [2.01, 1.205, 0.603], [0.575, 10.533, 9.194], [3.848, 10.788, 9.425], [9.337, 0.56, 3.424], [5.566, 3.401, 3.861], [10.47, 3.108, 3.832], [2.529, 5.462, 10.331], [9.931, 5.507, 7.959], [9.761, 6.676, 2.7], [6.435, 3.497, 9.831], [4.955, 9.367, 1.386], [5.345, 4.447, 1.182], [1.772, 7.221, 2.135], [3.353, 2.514, 5.853], [10.947, 8.94, 4.483], [3.194, 10.067, 6.737], [1.0, 2.687, 9.371], [10.797, 7.816, 10.587], [8.324, 9.192, 1.941], [6.213, 0.996, 1.968], [8.946, 3.031, 8.896], [3.191, 0.754, 3.5], [0.797, 5.86, 4.92], [8.662, 8.304, 8.781], [8.081, 3.858, 5.728]]}}, "run_times": ["r²SCAN response to a field in our DFT code, 4 runs (97 to 103 atoms): 28 to 36 s each on one H100."]}